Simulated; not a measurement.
{"formula": "YTiSi2O7", "space_group": "C2", "property": "lattice thermal conductivity", "of": {"temperature_K": 300}, "method": {"name": "the phonons' Boltzmann equation with three-phonon, four-phonon and isotope scattering but none by spins, and wave-like tunnelling between branches, on forces from r²SCAN+U", "program": "The DFT code, phono3py 4.13 and FourPhonon 1.3, with our own scripts for the force constants", "known_error": "In our test of r²SCAN near 300 K on 44 crystals that are bonded in three dimensions, it lay typically 13% above single crystals' measured values and 50% above polycrystals', and one in ten was off by a factor of 2. None of those was a metal or a magnet, or held hydrogen."}, "notes": ["The crystal is taken as perfectly ordered, and any mixing of its elements on one kind of site, as in a solid solution, would usually lower the conductivity, and greatly if their masses differ widely.", "The conductivity is a mean over directions, for the perfect lattice as it is at 0 K, whether or not that survives to this temperature.", "The force constants were fitted to the forces in 142 randomly displaced supercells, with Born charges found by perturbation theory with PBEsol+U, on the crystal as relaxed in that, with a U of 4 eV on Ti.", "The forces are those of the ferromagnetic state that was calculated, at 0 K. Heat that the spins carry is left out, and so is their scattering of phonons. That scattering would lower the lattice's part, above all where the spins are disordered. In our test at 300 K, MnF₂, MnO and MnTe, and NiO and Fe₂O₃ with a U, came out at 0.7 to 1.4 times their measured conductivities, but Cr₂O₃ at 3.4 times.", "The strongest bonds set the cubic forces' share, which says little of a loosely held atom.", "The carriers' medians are weighted by the heat that each mode carries, and that of the free path needn't be the product of the other two. These medians follow whichever modes still carry the heat, so more scattering can raise them.", "Branches are counted from the lowest at each wavevector.", "The phonons' mesh has 770 wavevectors, and a listed mode's share of the heat is that of all its equivalent wavevectors together. The modes nearest Γ also stand for the longer waves that the mesh misses, so their shares, and those of the lowest frequencies, depend on the mesh.", "Tunnelling between branches is in the conductivity, and is left out of the shares of the heat and of the medians.", "An element's sites are numbered in the order in which the structure lists them.", "The heat capacity and the diffusivity too are the vibrations' alone.", "Wavevectors q are in the reciprocal axes of the conventional cell.", "The remaining notes are on the crystal's structure and ground state.", "r²SCAN+U can choose the wrong magnetic order, or give one to a crystal that really has none.", "A U can give moments to a compound with one d electron that really has none, as it does the metal SrVO₃, and VO₂, whose ions really pair."], "caution": "The crystal's structure or ground state is in some doubt; see the notes after the results.", "structure": {"cell": {"a": 6.653, "b": 8.604, "c": 4.641, "beta": 100.57}, "sites": [["Y", "2a", 0, 0, 0], ["Ti", "2a", 0, 0.614, 0], ["Si", "4c", 0.2206, 0.293, 0.4142], ["O", "2b", 0, 0.2433, 0.5], ["O", "4c", 0.1187, 0.8003, 0.2797], ["O", "4c", 0.2104, 0.453, 0.228], ["O", "4c", 0.2354, 0.6463, 0.791]], "relaxed_in": "r²SCAN+U (U = 1.4 eV on Ti)", "starting_structure": "a calculated one from the Alexandria database"}, "values": {"conductivity_W_per_m_K": 7.1, "conductivity_by_axis_W_per_m_K": {"a": 8.2, "b": 5.8, "c": 7.4}, "isotopically_pure_conductivity_W_per_m_K": 7.2, "conductivity_in_100_nm_grains_W_per_m_K": 4.8, "conductivity_by_axis_within_one_100_nm_grain_W_per_m_K": {"a": 5.7, "b": 3.7, "c": 4.8}, "frequency_below_which_heat_is_carried_in_100_nm_grains_cm-1": {"50%": 96, "90%": 306}, "percent_of_heat_by_the_lowest_three_branches_in_100_nm_grains": 71, "lattice_thermal_diffusivity_mm2_per_s": 3.1, "isochoric_heat_capacity_MJ_per_m3_K": 2.34, "heat_carriers": {"median_free_path_nm": 38, "median_speed_km_per_s": 3.6, "median_lifetime_ps": 8.3, "percent_of_heat_capacity_that_carries_half_the_heat": 0.8}, "frequency_below_which_heat_is_carried_cm-1": {"50%": 76, "90%": 233}, "percent_of_heat_by_frequency_cm-1": {"0 to 50": 26, "50 to 100": 39, "100 to 150": 16, "150 to 200": 6, "200 to 250": 3, "250 to 300": 2, "300 to 350": 2, "over 350": 5}, "percent_of_heat_by_branch": {"1": 26, "2": 30, "3": 24, "4": 3, "5": 2, "6": 1, "7 to 33": 13}, "modes_that_carry_the_most_heat": [{"branch": 3, "at": "q = (0, 0, 1/11)", "equivalent_wavevectors": 2, "frequency_cm-1": 50, "speed_km_per_s": 7.3, "lifetime_ps": 48, "percent_of_heat": 5.0}, {"branch": 1, "at": "q = (0, 1/5, 1/11)", "equivalent_wavevectors": 4, "frequency_cm-1": 33, "speed_km_per_s": 3.4, "lifetime_ps": 65, "percent_of_heat": 2.9}, {"branch": 3, "at": "q = (0, 1/5, 0)", "equivalent_wavevectors": 2, "frequency_cm-1": 56, "speed_km_per_s": 6.9, "lifetime_ps": 24, "percent_of_heat": 2.8}, {"branch": 3, "at": "q = (1/7, 0, 0)", "equivalent_wavevectors": 2, "frequency_cm-1": 66, "speed_km_per_s": 8.8, "lifetime_ps": 14, "percent_of_heat": 2.4}, {"branch": 2, "at": "q = (0, 1/5, 1/11)", "equivalent_wavevectors": 4, "frequency_cm-1": 44, "speed_km_per_s": 5.2, "lifetime_ps": 22, "percent_of_heat": 2.3}, {"branch": 1, "at": "q = (1/7, 0, 0)", "equivalent_wavevectors": 2, "frequency_cm-1": 31, "speed_km_per_s": 4.7, "lifetime_ps": 42, "percent_of_heat": 2.0}, {"branch": 3, "at": "q = (1/7, 1/5, 0)", "equivalent_wavevectors": 4, "frequency_cm-1": 86, "speed_km_per_s": 7.8, "lifetime_ps": 8.0, "percent_of_heat": 1.9}, {"branch": 2, "at": "q = (1/7, 0, −1/11)", "equivalent_wavevectors": 2, "frequency_cm-1": 34, "speed_km_per_s": 3.9, "lifetime_ps": 58, "percent_of_heat": 1.8}], "heat_capacity_weighted_anharmonic_linewidth_percent_of_frequency": 1.6, "cubic_forces_at_classical_thermal_displacements_percent_of_harmonic": 13, "four_phonon_percent_of_heat_carrying_phonons_scattering": 6, "tunnelling_percent_of_conductivity": 4}, "ground_state": {"method": "r²SCAN+U", "program": "dft", "energy_above_hull_meV_per_atom": 0, "magnetic_order": "ferromagnetic", "kind_of_order_is_decided_in_this_method": false}, "notes_on_the_results": {"notes": ["The conductivity would be 7% higher without four-phonon scattering, and unchanged in the relaxation-time approximation.", "Our own correction for the longest sound waves, which phono3py's mesh samples poorly, gives 15% of the conductivity.", "The grains' walls are taken to scatter every phonon. The conductivity in grains includes 0.32 W/(m K) of tunnelling, which was calculated again with the walls' scattering added to the modes' widths. The values by axis within one grain include tunnelling.", "Tunnelling isn't calculated again for the mean values without four-phonon scattering and with one isotope of each element, but is held at 0.31 W/(m K).", "By the fitted force constants, the lowest optical mode at Γ is 125 cm⁻¹, moving the atoms mostly along c, with 62% of its kinetic energy on Y, 22% on Ti and 13% on O; and the lowest mode of the waves that double the cell, at q = (1/2, 1/2, 0), is 69 cm⁻¹, with 53% of its kinetic energy on Y, 26% on O (11% on O2) and 11% on Si. A mode can be low because its atoms are heavy, so these shares needn't show which atom is held most loosely.", "A separate calculation of its harmonic spectrum, by frozen waves, found no imaginary mode at its own wavevectors.", "The remaining notes are on the crystal's structure and ground state.", "The magnetic order is undecided, since the lowest states are too close to rank with confidence.", "The gap depends on the order: in r²SCAN+U and on the same k-points, another state, with opposed spins and no net moment, has a gap that is 0.08 eV wider."]}, "run_times": {"this_property": ["Drawing of randomly displaced supercells: 2 s on 4 vCPUs (AMD EPYC).", "r²SCAN+U single point, 120 runs (spin-polarised): from 8 s (33 atoms, 12 k-points) to 58 s (55 atoms, 12 k-points) on 16 vCPUs, summing to 52 min.", "r²SCAN+U single point, 26 runs (spin-polarised): from 37 s to 87 s (both of those: 33 atoms, 2×2×2 k-mesh) on 4 vCPUs (Intel Xeon), summing to 21 min.", "PBEsol+U single point, 5 runs (11 atoms, spin-polarised): from 14 s (48 k-points, light settings) to 46 s (324 k-points) on 4 vCPUs (Intel Xeon), summing to 1.8 min.", "PBEsol+U search for the lowest filling of the orbitals, 2 runs (11 atoms, 24 k-points, spin-polarised, light settings): 10 to 39 s each on 4 vCPUs (Intel Xeon).", "PBEsol+U relaxation (11 atoms, 75 k-points, spin-polarised, 6 steps): 31 s on 4 vCPUs (Intel Xeon).", "PBEsol+U single point with band energies, 2 runs (11 atoms, 324 k-points, spin-polarised): 16 s (bands at 44 k-points) and 30 s (bands at 146 k-points) on 16 vCPUs (Intel Xeon).", "PBEsol+U DFPT permittivity and Born charges with their ground state (11 atoms, 75 k-points, further k-points of its own for the field's response, spin-polarised): 36 s on 16 vCPUs (Intel Xeon).", "phono3py and FourPhonon, phonon Boltzmann transport with three-phonon scattering and randomly sampled four-phonon processes, after a fit of force constants to given forces (11 atoms, 770 three-phonon q-points): 8.3 min on 16 vCPUs (AMD EPYC).", "Together these used 18 vCPU-hours."]}}